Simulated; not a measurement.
{"formula": "C4H3Cl4O4Rb", "space_group": "P-1", "property": "spin–orbit splittings at the band edges", "method": {"name": "r²SCAN with spin–orbit coupling", "program": "dft", "known_error": "In our tests on 11 semiconductors with no atom heavier than tellurium, r²SCAN's split-off energies were typically 5% under the measured ones (in Carrier and Wei, arXiv:cond-mat/0403409), while its gaps are usually too narrow, and its spin splittings have had only one test against measurement (Sakano et al., arXiv:1205.3005)."}, "notes": ["The bands, and so the gap, were made self-consistent with spin–orbit coupling, with no atom moved.", "The crystal has an inversion, which with time reversal keeps every level twofold, so no band's spins are split.", "Coordinates of k are in the reciprocal axes of the conventional cell.", "The remaining notes are on the crystal's structure and ground state.", "The gap in r²SCAN+rVV10 is typically 20 to 30% too narrow, by our tests."], "caution": "The crystal's structure or ground state is in some doubt; see the notes after the results.", "values": {"r²SCAN_gap_without_the_coupling_eV": 4.48, "r²SCAN_gap_with_the_coupling_eV": 4.48, "valence_top_at": "zone-boundary point k = (0, 0.5, 0.5)", "conduction_bottom_at": "near k = (0.33, 0.25, −0.17)", "valence_spin_splitting_meV": 0, "valence_spin_splitting_coefficient_α_eV_Å": 0, "conduction_spin_splitting_meV": 0, "conduction_spin_splitting_coefficient_α_eV_Å": 0}, "structure": {"cell": {"a": 6.25, "b": 7.206, "c": 11.332, "alpha": 85.67, "beta": 74.91, "gamma": 80.8}, "sites": [["Rb", "2i", 0.2196, 0.2351, 0.4581], ["H", "2i", 0.1534, 0.067, 0.831], ["H", "2i", 0.298, 0.6796, 0.5662], ["H", "2i", 0.2875, 0.87, 0.204], ["C", "2i", 0.1897, 0.8629, 0.695], ["C", "2i", 0.1961, 0.9157, 0.8216], ["C", "2i", 0.3342, 0.7299, 0.2404], ["C", "2i", 0.3645, 0.7432, 0.3701], ["O", "2i", 0.0571, 0.9594, 0.6445], ["O", "2i", 0.2708, 0.6329, 0.4537], ["O", "2i", 0.3198, 0.7109, 0.6532], ["O", "2i", 0.4782, 0.8626, 0.3824], ["Cl", "2i", 0.025, 0.1913, 0.0757], ["Cl", "2i", 0.1203, 0.5956, 0.2351], ["Cl", "2i", 0.4532, 0.8434, 0.8602], ["Cl", "2i", 0.4037, 0.3635, 0.8564]], "relaxed_in": "r²SCAN+rVV10", "starting_structure": "a measured one from the Crystallography Open Database"}, "ground_state": {"method": "r²SCAN+rVV10", "program": "dft", "energy_above_hull_meV_per_atom": 183, "magnetic_order": "none"}, "notes_on_the_results": {"notes": ["Without the coupling, neither edge is a threefold level that lies clear of the other bands, so no split-off energy is given.", "The remaining notes are on the crystal's structure and ground state.", "The crystal's relaxation moved far from the starting structure.", "Its volume ends 8% smaller than in the measured structure from which it began. The calculation leaves out thermal and zero-point expansion."]}, "run_times": {"this_property": ["r²SCAN single point, 2 runs (32 atoms): 8 s (24 k-points) and 17 s (90 k-points) on 16 vCPUs (AMD EPYC).", "r²SCAN single point with band energies, 2 runs (32 atoms, 24 k-points): 12 s (bands at 46 k-points) and 22 s (bands at 105 k-points) on 16 vCPUs (AMD EPYC).", "r²SCAN+SOC single point with band energies (32 atoms, 24 k-points, with a search for the band edges over many further k-points): 28 s on 16 vCPUs (AMD EPYC).", "Together these used 23 vCPU-minutes."]}}